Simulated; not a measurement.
{"formula": "InGa3O6", "space_group": "P-1", "property": "point defect", "of": {"defect": "O vacancy", "site": ["O", "2i", 0.2392, 0.3233, 0.4042]}, "method": {"name": "DD-RSH-CAM supercell at one k-point, with the atoms held where r²SCAN left them after a search in PBEsol, and corrected for its size", "program": "VASP 6.6.1, with our DFT code for the band gap and the permittivities, and pydefect 0.10.1 for the correction", "known_error": "Seven anion vacancies' levels were 0.2 eV from measured ones on average."}, "notes": ["Charges from +2 to 0 were calculated, in a supercell of 80 atoms whose images lie 9.7 Å apart. There, at one mean-value k-point, away from Γ, VASP relaxed ten defect structures with PBEsol, and then, with r²SCAN, the best at each charge that the defect held. A relaxation stops, often at its first step in the second functional, once it is predicted to gain under 4 meV more in the first or 8 meV in the second, and that gain is counted. One that runs out of steps may have up to 50 meV left. The size correction (after Kumagai and Oba) uses a static permittivity of 9.4 to 12.1 by axis. Of three sites it is on the one that is lowest at a charge of +2, by 0.25 and 0.39 eV in PBEsol. Its other charges were started only there, and on another site its levels may differ. Of the six sites that O has, only three were calculated.", "Only the nearest neighbours are listed, so longer bonds may be left out.", "In our tests on nine oxides of Zn, Cd or main-group metals, DD-RSH-CAM's gap was always wider than the measured one, by 0.7 eV on average. So this gap may be too wide, and levels may lie nearer one edge or both than is given.", "The remaining notes are on the crystal's structure and ground state.", "The gap in r²SCAN is typically 20 to 30% too narrow, by our tests."], "caution": "Some of these results are doubtful; see the notes after them.", "values": {"host_band_gap_eV": 5.22, "stable_charges": [2, 0], "further_charges_may_be_stable": true, "transition_levels": [{"charges": "+2/0", "above_valence_band_eV": 3.79, "below_conduction_band_eV": 1.43}]}, "structure": {"cell": {"a": 6.289, "b": 6.498, "c": 6.677, "alpha": 72, "beta": 61.95, "gamma": 75.79}, "sites": [["In", "2i", 0.0768, 0.3118, 0.195], ["Ga", "2i", 0.1081, 0.1729, 0.7089], ["Ga", "2i", 0.4052, 0.8117, 0.2941], ["Ga", "2i", 0.4222, 0.6883, 0.8169], ["O", "2i", 0.0628, 0.6664, 0.0614], ["O", "2i", 0.1295, 0.9665, 0.2635], ["O", "2i", 0.2392, 0.3233, 0.4042], ["O", "2i", 0.3013, 0.6778, 0.6035], ["O", "2i", 0.3683, 0.0101, 0.7688], ["O", "2i", 0.4555, 0.3527, 0.9321]], "relaxed_in": "r²SCAN", "starting_structure": "an ordered model of a disordered alloy, made by putting other elements into a structure from the Materials Project or the Crystallography Open Database and relaxing it with the learned potential PET-OMat"}, "ground_state": {"method": "r²SCAN", "program": "our DFT code", "energy_above_hull_meV_per_atom": 12, "magnetic_order": "none"}, "notes_on_the_results": {"notes": ["VASP then ran DD-RSH-CAM on three of the defect's structures and on the perfect cell, with the atoms held. Those are the states that were stable in r²SCAN or might become so, and the hybrid hasn't tested any other charge. The valence-band top is the perfect cell's highest level, moved by r²SCAN's step from its k-point to the true top, and the gap of 5.2 eV is DD-RSH-CAM's by our DFT code. DD-RSH-CAM's share of exact exchange falls from 100% at short range to 26% at long range, which is the inverse of the crystal's electronic permittivity, and is half way between at 0.3 Å.", "As the Fermi level rises through the gap, the defect's charge goes from +2 to 0. (+2/0) lies 3.79 eV above the valence-band top and 1.43 eV below the conduction-band bottom. It takes more than one electron at once (negative U), and there the charge +1 lies 0.24 eV higher. No negative state was found to be stable in the gap.", "Counting from the valence-band top, the study from r²SCAN's energies, in HSE06's gap of 3.8 eV, has (+2/0) at 2.60 eV. That puts (+2/0) 1.16 eV below HSE06's conduction-band bottom.", "At a charge of +2, one Ga atom nearby moves 1.1 Å away from the site, and then has 3 O at 1.83 Å. At a charge of 0, its 2 nearest Ga (at first 1.83 to 1.94 Å away) move by up to 0.2 Å outwards and 0.2 Å inwards, and its nearest In (at first 2.11 Å away) moves about 0.25 Å inwards.", "No run was made at a negative charge, since the search stops where PBEsol shows no level of the defect's own for more electrons, so such a state isn't ruled out."]}, "run_times": {"this_property": ["Our DFT code, r²SCAN DFPT permittivity and Born charges with their ground state (20 atoms, 80 k-points, 80-point k-mesh for the density and further k-points of its own for the field's response): 96 s on 16 vCPUs (AMD EPYC).", "Our DFT code, RPA@r²SCAN dielectric matrix at one q-point with its ground state (20 atoms, 4 k-points, 949 empty bands, 150 eV screening cutoff): 23 s on 16 vCPUs (AMD EPYC).", "Our DFT code, DD-RSH-CAM single point (20 atoms, 48 k-points): 2.4 min on 16 vCPUs (AMD EPYC).", "Our DFT code, DD-RSH-CAM's screened stand-in single point with band energies (20 atoms, 48 k-points, bands at 3 k-points): 2.6 min on 16 vCPUs (AMD EPYC).", "Our DFT code, r²SCAN single point (20 atoms, 48 k-points): 10 s on 4 vCPUs (AMD EPYC).", "Our DFT code, HSE06 single point with band energies (20 atoms, 48 k-points, bands at 3 k-points): 2.9 min on 16 vCPUs (AMD EPYC).", "Our DFT code, r²SCAN single point with band energies (20 atoms, 100 k-points, bands at 4 k-points): 9 s on 16 vCPUs (AMD EPYC).", "Our DFT code, r²SCAN DFPT Γ-point phonons, permittivity and Born charges with their ground state (20 atoms, 80 k-points, 80-point k-mesh for the density and further k-points of its own for the field's response): 2.5 min on 16 vCPUs (AMD EPYC).", "pydefect, finite-size charge corrections, 10 runs: 2 s each on 4 vCPUs, summing to 20 s.", "Its runs, timed or not, include those on the perfect crystal, and the semilocal search for the defect's structures."]}}